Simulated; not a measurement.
{"formula": "AlSe", "space_group": "P6_3/mmc", "property": "relaxed structure and formation energy", "method": {"name": "r²SCAN+rVV10", "program": "dft", "known_error": "On layered crystals in our tests, it missed measured formation enthalpies by 0.08 eV per atom and volumes by 1.9% on average. Its competing phases and elements may have used any of our builds. Put on one zero, their energies agreed within 0.13 meV per atom in nine of ten, but about one magnetic run in fifty ended in another state."}, "notes": ["A learned potential took the relaxation's first steps, and DFT finished it. No distortion of lower symmetry was looked for, except any that an order of spins or orbitals brings, so the crystal may be unstable against one.", "The hull is built from a list of measured and predicted phases of these elements, in the same method. Most of those were relaxed by a learned potential and then loosely by DFT, which in a few left the potential's cell as it was.", "The formation energy is relative to fcc Al and trigonal Se.", "The gap in r²SCAN+rVV10 is typically 20 to 30% too narrow, by our tests."], "structure": {"cell": {"a": 3.746, "c": 16.481}, "sites": [["Al", "4f", "1/3", "2/3", 0.1718], ["Se", "4f", "1/3", "2/3", 0.6023]], "relaxed_in": "r²SCAN+rVV10", "before_relaxation": {"source": "a calculated one from the Alexandria database", "space_group": "P6_3/mmc", "cell": {"a": 3.778, "c": 18.175}, "sites": [["Al", "4f", "1/3", "2/3", 0.1789], ["Se", "4f", "1/3", "2/3", 0.6147]]}}, "values": {"formation_energy_eV_per_atom": -0.819, "energy_above_hull_meV_per_atom": 11, "cohesive_energy_eV_per_atom": 4.04, "band_gap_eV": 1.43, "gap_is_direct": false, "least_direct_gap_eV": 2.65, "density_g_per_cm3": 3.51, "volume_Å3_per_atom": 25.04, "magnetic_order": "none", "dimensions_of_bonding": 2, "is_polar": false, "nearest_neighbours_Å": {"Al–Se": 2.45}, "neighbours": {"Al": "3 Se at 2.45 Å and 1 Al at 2.58 Å [AlSe₃, with angles of 100°]", "Se": "3 Al at 2.45 Å"}, "lowest_mixture_of_other_formulas": [{"formula": "Al2Se3", "space_group": "Pnma", "share_of_atoms": 0.833, "formation_energy_eV_per_atom": -0.996, "structure_is_by_analogy": true}, {"formula": "Al", "share_of_atoms": 0.167}], "energy_above_that_mixture_meV_per_atom": 11}, "notes_on_the_results": {"notes": ["Through its 3 Se, Al shares corners with 6 Al (Al–Se–Al 100°).", "The strongest bonds, judged by their lengths, form layers, and the shortest contact between those is Se–Se at 4.01 Å.", "The Al₂Se₃ in the mixture lies 5 meV per atom below a measured form, which is in space group Cc (COD 2310488).", "Another structure of this formula, one built by analogy with a form of GaSe, in space group R3m, is level with the crystal, and has nearly the same volume.", "No moments survive from a start with parallel spins.", "The band gap is indirect, from Γ to M. The least direct gap lies at Γ."]}, "run_times": {"relaxation_and_ground_state": ["The learned potential PET-MAD, first guess at the structure, which DFT may not use (8 atoms): 13 s on 4 vCPUs (AMD EPYC).", "r²SCAN+rVV10 single point (8 atoms, 72 k-points, spin-polarised): 11 s on 4 vCPUs (AMD EPYC).", "r²SCAN+rVV10 relaxation (8 atoms, 72 k-points, 7 steps): 15 s on 4 vCPUs (AMD EPYC).", "r²SCAN+rVV10 relaxation (8 atoms, 300 k-points, 5 steps): 12 s on 16 vCPUs (AMD EPYC).", "r²SCAN+rVV10 single point with band energies, 3 runs (8 atoms, 72 k-points): from 7 s (bands at 10 k-points) to 13 s (bands at 56 k-points) on 4 vCPUs (AMD EPYC), summing to 28 s.", "Together these used 7.7 vCPU-minutes."]}}